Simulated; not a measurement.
{"formula": "TiTa2O6", "space_group": "C2/m", "property": "Bader charges", "method": {"name": "r²SCAN+U (U = 1.4 eV on Ti), with Bader's analysis of the density", "program": "our DFT code", "known_error": "In our tests on over 100 crystals, our DFT code's and VASP's mean charges of an element differed by 0.01 e in the median, and by about 0.3 e at most, in perchlorates, where our DFT code's match a calculation with all the electrons."}, "notes": ["Sites are numbered by element in the order of the structure's list, and are given only where an element's atoms differ by 0.05 e or more.", "A Bader charge is not an oxidation state: in a salt it's usually smaller, and in an alloy it also counts how the atoms share the space.", "Our own script averages the atoms' charges, and gives any maximum of the density on a bond between two like atoms of a non-metal or metalloid to those atoms.", "Electrons between the atoms, as in an electride, count as an atom's unless the density has a maximum there.", "The values leave out spin–orbit coupling.", "The remaining notes are on the crystal's structure and ground state.", "r²SCAN+U can choose the wrong magnetic order, or give one to a crystal that really has none.", "A U can give moments to a compound with one d electron that really has none, as it does the metal SrVO₃, and VO₂, whose ions really pair."], "caution": "The crystal's structure or ground state is in some doubt; see the notes after the results.", "structure": {"cell": {"a": 9.129, "b": 6.772, "c": 7.401, "beta": 113.4}, "sites": [["Ti", "2a", 0, 0, 0], ["Ti", "2c", 0, 0, 0.5], ["Ta", "4i", 0.3222, 0, 0.3251], ["Ta", "4i", 0.3318, 0, 0.8304], ["O", "4g", 0, 0.3119, 0], ["O", "4i", 0.1087, 0, 0.3127], ["O", "4i", 0.2473, 0, 0.0387], ["O", "4i", 0.435, 0, 0.6277], ["O", "8j", 0.1747, 0.2019, 0.6776]], "relaxed_in": "r²SCAN+U (U = 1.4 eV on Ti)", "starting_structure": "a calculated one from the Alexandria database"}, "values": {"mean_charges_e": {"Ti": 1.93, "Ta": 2.93, "O": -1.3}, "charges_of_unlike_sites_e": {"Ti1": 1.81, "Ti2": 2.04}, "mean_basin_volumes_Å3": {"Ti": 8.9, "Ta": 9.4, "O": 12.9}}, "ground_state": {"method": "r²SCAN+U", "program": "our DFT code", "energy_above_hull_meV_per_atom": 32, "magnetic_order": "antiferromagnetic"}, "notes_on_the_results": {"notes": ["The remaining notes are on the crystal's structure and ground state.", "The crystal comes out as a metal with its U, which suits insulators: a U favours moments, and an order of charges or orbitals that would open a gap can be missed."]}, "run_times": {"this_property": ["Our DFT code, r²SCAN+U single point with Bader charges (36 atoms, 240 k-points, spin-polarised): 4.3 min on 16 vCPUs (AMD EPYC)."]}}